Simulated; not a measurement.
{"formula": "BaFeN3", "space_group": "Cmcm", "property": "orbital make-up of the electronic states", "method": {"name": "r²SCAN, with Löwdin's projections of the states", "program": "our DFT code", "known_error": "In our tests on 61 crystals, our DFT code and VASP agreed within 0.05 eV on a centre and 1 point on a share nine times in ten, but another choice of orbitals often changes a share by 10 to 60% of itself, and typically moves a centre by 0.1 eV, or by 0.3 for an early metal's d and 0.7 for a metal's p."}, "notes": ["Our DFT code projects the states on free atoms' orbitals, made orthogonal by Löwdin's method, and our own script averages over energy, so counts and shares are approximate.", "A shell's centre is the mean energy of the middle 80% of its filled states, over all its element's atoms, and its marks are the means around their 10% and 90% points. Its count includes its share of the bonds, so a formally empty shell has one too.", "What a shell has below the lowest energy that is counted, as in the 2s bands of N, O and F, is left out, so its count can be short.", "Energies are from the valence-band top, and states are counted down to −12 eV, or −17 for Ba 5p. A shell may have gaps between its marks, so its centre is a mean and needn't be a level. Weight in a distant band can pull a mark far out, and the centre too.", "The shares of the highest filled and the lowest empty state are means over any states that are degenerate with them. Those within 0.3 eV can differ, since a flatter band nearby can outweigh that state.", "The rest of the states lies in shells that aren't named, such as most elements' outer s, or in no orbital, as between the atoms. Most metals' empty p shells aren't projected on, so their neighbours' counts and shares take in part of that weight.", "The empty d shell of Ba is projected on for the shares, and not for the counts.", "The d shell of Ba is wide enough to take in part of the neighbours' states, so its weight in the filled states can be too high.", "These states are calculated without spin–orbit coupling, which would split Ba 5p.", "The remaining notes are on the crystal's structure and ground state.", "r²SCAN can choose the wrong magnetic order, or give one to a crystal that really has none."], "caution": "The crystal's structure or ground state is in some doubt; see the notes after the results.", "structure": {"cell": {"a": 4.163, "b": 12.613, "c": 5.78}, "sites": [["Ba", "4c", 0, 0.3789, 0.25], ["Fe", "4c", 0, 0.0868, 0.25], ["N", "4a", 0, 0, 0], ["N", "8g", 0.1478, 0.6785, 0.25]], "relaxed_in": "r²SCAN", "starting_structure": "a calculated one from the Alexandria database"}, "values": {"filled_shells": {"Ba 5p": {"electrons_per_atom": 6.0, "centre_eV": -13.31, "lower_mark_eV": -14.1, "upper_mark_eV": -12.0}, "Fe 3d": {"electrons_per_atom": 6.3, "centre_eV": -3.4, "lower_mark_eV": -6.4, "upper_mark_eV": -1.1}, "N 2p": {"electrons_per_atom": 3.8, "centre_eV": -4.98, "lower_mark_eV": -8.1, "upper_mark_eV": -1.0}}, "shares_within_0.3_eV_of_the_valence_band_top_percent": {"N 2p": 72, "Fe 3d": 18, "Ba 5d": 5, "the rest": 4}, "shares_within_0.3_eV_of_the_conduction_band_bottom_percent": {"Fe 3d": 69, "N 2p": 16, "Ba 5d": 8, "the rest": 7}, "shares_of_the_highest_filled_state_percent": {"N 2p": 70, "Fe 3d": 21, "Ba 5d": 5, "the rest": 4}, "shares_of_the_lowest_empty_state_percent": {"Fe 3d": 79, "Ba 5d": 7, "N 2p": 7, "the rest": 7}}, "ground_state": {"method": "r²SCAN", "program": "our DFT code", "energy_above_hull_meV_per_atom": 0, "magnetic_order": "antiferromagnetic"}, "notes_on_the_results": {"notes": ["The highest energy at which Ba 5p holds most of the states is −12.71 eV, and the next band begins 0.35 eV above that.", "The remaining notes are on the crystal's structure and ground state.", "Without a U, the gap in r²SCAN of a compound with moments on an open d shell can be several times too narrow."]}, "run_times": {"this_property": ["Our DFT code, r²SCAN single point with density of states, 2 runs (10 atoms, 320 k-points, 1,960-point k-mesh for the density of states, spin-polarised): 70 to 92 s each on 16 vCPUs (AMD EPYC).", "Of these, the runs added for the analysis of the shells (methods run: r²SCAN) used 19 vCPU-minutes.", "Of these, the runs added for the analysis of the band edges (methods run: r²SCAN) used 25 vCPU-minutes.", "A calculation may also rest on runs that weren't added for it."]}}